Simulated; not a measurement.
{"formula": "InAlP2", "space_group": "P-4m2", "property": "barrier to an ion's migration", "of": {"ion": "Al", "charge": 3, "mechanism": "interstitial", "path": "the easiest"}, "method": {"name": "r²SCAN in a supercell, on paths from nudged elastic bands in the learned potential PET-MAD", "program": "The DFT code, with UPET 0.3.1 and ASE 3.30 for the paths", "known_error": "For insulators' own interstitials we have compared only four barriers with measurements, and plain r²SCAN was 0.2 to 0.4 eV too low for F in three fluorites, and 0.06 for Ag in AgBr; the highest of those barriers is about 1.0 eV."}, "notes": ["The barrier is the least energy, above the lowest form of one isolated interstitial, at which the hops that were found join into an endless path. The energy to make the interstitial, its binding to other defects, and zero-point motion are left out.", "The supercell has 64 atoms and repeats every 11.4 Å, with the crystal's lattice held. The interstitial is made by adding Al³⁺, against a uniform background charge, so no polaron goes with it. A real interstitial may take a lower charge than that.", "The potential's own figures, the hops' lengths and the size corrections come from structures that the learned potential PET-MAD relaxed and DFT didn't. The potential was trained on r²SCAN, and has no notion of charge.", "Each energy has its own size correction, for the strain between the defect and its periodic copies, which the potential finds in a cell of 256 atoms.", "The search follows a limited number of forms and hops, and can miss a lower path.", "Fixed settings of the search for hops, unless a run says otherwise: BFGS relaxes the defect's forms to 0.015 eV/Å or for 150 steps, whichever comes first. Each hop is first relaxed halfway along, in up to 5 of the roomiest ways past the atoms in between. Only hops that may bear on a barrier, and a few more, get a band, by one of those ways. Another way gets one only if its middle lies below that band's top, so a lower way can be missed. A band starts with 5 to 9 images between its ends, and has springs of 1 eV/Å² and the improved tangent. FIRE moves it to 0.3 eV/Å or for 25 steps, and then, with its top image climbing and looser limits for the others, to 0.04 eV/Å or for 80 steps. A band that passes a resting place is split there. A top image that hasn't settled is then moved on its own, by BFGS. A hop is given up if its ends relax to other places, if over 0.12 eV/Å is left on its top image, or if an atom jumps over 2.2 Å between images. In a larger cell BFGS relaxes each form and saddle to 0.01 eV/Å or for 110 steps, with a saddle kept from moving along its unstable mode, or along its band if none is found. It counts as lost there if its fastest atom's distance to one of its 4 nearest neighbours changes by over 0.3 Å. Any band still running 120 minutes into the search is stopped, and so is any relaxation at 180 minutes.", "Fixed settings of the denser bands in PET-MAD: up to 12 hops that still have no saddle, and may decide the easiest path or the barrier that was asked for, get such bands from two starts, and keep the lower. Those have 7 to 35 images between their ends, whatever number the run has set, and springs of 5 eV/Å². FIRE moves them whole for up to 250 steps, and only then do their top images climb, by BFGS. They are given up 220 minutes into the search, and in this potential the search's other two limits on time are 180 minutes longer than usual.", "Fixed settings of DFT's correction of a hop: it takes up to 10 quasi-Newton steps, which start from the potential's force constants and move no atom over 0.2 Å. They end once the next is predicted to change the energy by under 0.02 eV, or 0.06 after the last that is allowed, and that change is added. A saddle whose first forces reach 0.15 eV/Å (rms) is also tested by a step off it, if any step is left.", "The remaining notes are on the crystal's structure and ground state.", "The gap in r²SCAN is typically 20 to 30% too narrow, by our tests."], "caution": "The crystal's structure or ground state is in some doubt; see the notes after the results.", "values": {"barrier_eV": 1.65, "path_crosses_the_crystal": "in the ab plane", "hops_calculated_in_DFT": [{"between": "form A and form A", "length_Å": 4.02, "direction": "along a", "saddle_above_the_lowest_form_eV": 1.65}], "neighbours_of_the_moving_ion": {"at_the_limiting_saddle": "3 P at 2.38 to 2.42 Å and 2 In at 2.73 to 3.13 Å", "nearest_other_atom_there": "Al at 2.65 Å", "nearest_P_there_had_they_not_moved": "2.40 to 2.51 Å"}, "size_correction_in_the_barrier_eV": 0.09, "by_the_learned_potential_alone": {"barrier_eV": 1.35, "energies_along_the_limiting_hop_without_size_correction_eV": [0.0, 0.3, 0.98, 1.24, 1.0, 1.04, 1.08, 1.06, 1.02, 1.26, 1.01, 0.33, 0.0], "limiting_hop_bows_by_Å": 1.2}}, "structure": {"cell": {"a": 4.017, "c": 5.693}, "sites": [["In", "1a", 0, 0, 0], ["Al", "1c", 0.5, 0.5, 0.5], ["P", "2g", 0, 0.5, 0.2725]], "relaxed_in": "r²SCAN", "starting_structure": "a calculated one, made by putting other elements into a structure from the Materials Project or the Crystallography Open Database and relaxing it with the learned potential PET-OMat"}, "ground_state": {"method": "r²SCAN", "program": "dft", "energy_above_hull_meV_per_atom": 14, "magnetic_order": "none"}, "notes_on_the_results": {"notes": ["As the potential relaxes it, without DFT, the interstitial can rest in several forms. Form A is at (0.00, 0.00, 0.50), with 4 P at 2.38 Å, 2 In at 3.04 Å and 4 Al at 2.95 Å. Form B, which is 0.67 eV higher, is at (0.50, 0.50, 0.00), with 4 P at 2.46 Å, 4 In at 3.03 Å and 2 Al at 2.95 Å.", "In the potential, and before any correction for the cell's size, the limiting hop has a resting place on the way, 0.26 eV below the saddle.", "On the potential's interstitial and saddle, r²SCAN found forces of 0.21 eV/Å (rms). Relaxing them in r²SCAN moved atoms by up to 0.52 Å. That took 1 step for the interstitial and 5 steps for the saddle.", "Of 13 candidate hops, the potential has a finished band for 8. The search dropped 4 of the 13 beforehand, for lying over about 5 eV halfway or for sliding to another resting place. With no correction for the cell's size, it has the limiting hop's top at 1.26 eV. The lowest hops that this calculation left to the potential are one from form B to form B, of 4.02 Å along a, with its top at 1.57 eV; one from form A to form B, of 4.02 Å along ⟨111⟩, at 1.58 eV; one from form A to form A, in which 2 atoms move together, by 2.84 and 2.84 Å, at 1.69 eV. Those with no finished band include one from form B to form B, in which 2 atoms move, by 2.85 and 2.85 Å, whose roughly relaxed middle lies at 2.76 eV.", "Joining hops into one network in all three directions takes 1.82 eV, by a calculation that rests partly on structures which only the potential relaxed.", "In the supercell the potential has 1.26 eV for the saddle that limits its own easiest path, and on the same structures, with no atom moved, a second potential, PET-OMat, has 1.11 eV.", "The remaining notes are on the crystal's structure and ground state.", "Another structure of this formula, one from Alexandria in space group I-42d, lies 14 meV per atom below the crystal."]}, "run_times": {"this_property": ["The learned potential PET-MAD, relaxations and nudged elastic bands for an interstitial's hops, then single points of the smaller cell in PET-OMat (65 atoms, at least 8 paths, minima and saddles relaxed again with 257 atoms): 46 min on 16 vCPUs (Intel Xeon).", "The learned potential PET-MAD, finite-difference Hessian to precondition DFT's steps, 2 runs (65 atoms): 41 to 46 s each on 4 vCPUs.", "r²SCAN single point, 8 runs (65 atoms, 1 k-point, charged cell): 23 to 28 s each on 4 vCPUs (AMD EPYC), summing to 3.4 min.", "Together these used 13 vCPU-hours."]}}